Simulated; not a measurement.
{"formula": "SrAg2Te2", "space_group": "P-3m1", "property": "surface energy and band edges", "of": {"face": "(0 0 0 1)", "termination": "Ag, with Te at 1.01 Å beneath it as cut"}, "method": {"name": "r²SCAN+rVV10 on a slab, with HSE06 for the band edges that are marked so", "program": "dft", "known_error": "In our tests on ten faces, ionisation energies were on average 0.4 eV off in HSE06 and 0.8 in r²SCAN, and up to 1.1 and 1.7 too low (MgO), and seven faces' affinities 0.3 and 0.4 eV off on average, and up to 0.9 and 1.2; the surface energy is untested."}, "notes": ["The band edges are the crystal's own, and leave out the face's states in the gap.", "The cut breaks 10.6 Ag–Te (2.86 Å) bonds per nm², besides 15.9 Ag–Ag (3.27 Å) contacts, for the two new faces together.", "The slab is bare and stoichiometric. A learned potential (PET-OMat) chose its cut and starting positions, from which r²SCAN+rVV10 relaxed it, with its middle held. A reconstruction may have been missed.", "The remaining notes are on the crystal's structure and ground state.", "r²SCAN+rVV10 puts Cu's and Ag's filled d levels too high, so such a compound's gap is typically 0.6 to 1.1 eV too narrow, and can close.", "With spin–orbit coupling a gap in r²SCAN+rVV10 is usually too narrow, so it needn't be nearer the real one than the gap without."], "caution": "The crystal's structure or ground state is in some doubt; see the notes after the results.", "structure": {"cell": {"a": 4.661, "c": 7.665}, "sites": [["Ag", "2d", "1/3", "2/3", 0.3789], ["Sr", "1a", 0, 0, 0], ["Te", "2d", "1/3", "2/3", 0.7525]], "relaxed_in": "r²SCAN+rVV10", "starting_structure": "a calculated one from the Open Quantum Materials Database", "slab": {"atoms": 15, "thickness_A": 23.0, "surface_cell": {"a": 4.66, "b": 4.66, "gamma": 120.0}}}, "values": {"surface_energy_J_per_m2": 0.4, "ionisation_energy_eV": 4.97, "electron_affinity_eV": 3.59, "ionisation_energy_hse06_eV": 5.16, "electron_affinity_hse06_eV": 3.39, "gap_at_face_eV": 1.26, "filled_surface_states_above_valence_top_eV": 0.12, "tensile_surface_stress_averaged_over_directions_N_per_m": -0.8, "outer_atoms_move_out_from_slab_middle_A": {"Ag": -0.59}}, "ground_state": {"method": "r²SCAN+rVV10", "program": "dft", "energy_above_hull_meV_per_atom": 21, "magnetic_order": "none"}, "notes_on_the_results": {"notes": ["The values leave out spin–orbit coupling, which takes the crystal's gap from 1.38 to 1.17 eV, and can move both band edges.", "The remaining notes are on the crystal's structure and ground state.", "Learned potentials relaxed some other structures of this formula and put them higher, and DFT didn't calculate them, so one may still be lower."]}, "run_times": {"this_property": ["The learned potential PET-OMat, first guess at the structure, which DFT may not use (5 atoms): 6 s on 4 vCPUs (AMD EPYC).", "The learned potential PET-OMat, screening and relaxations of candidate slabs, 3 runs (at most 128 atoms): from 34 s (1 face) to 4.1 min (12 faces) on 16 vCPUs, summing to 5.4 min.", "r²SCAN+rVV10 relaxation in a fixed cell (10 atoms, 16 k-points, cell with vacuum, 6 steps): 19 s on 4 vCPUs (Intel Xeon).", "r²SCAN+rVV10 relaxation in a fixed cell, 5 runs (cell with vacuum): from 6 s (15 atoms, 16 k-points, 2 steps) to 69 s (40 atoms, 8 k-points, 4 steps) on 16 vCPUs, summing to 2.6 min.", "r²SCAN+rVV10 single point, 8 runs: from 7 s (5 atoms, 100 k-points) to 44 s (30 atoms, 6 k-points, cell with vacuum) on 4 vCPUs (Intel Xeon), summing to 2.3 min.", "r²SCAN+rVV10 single point, 4 runs (cell with vacuum): from 17 s (20 atoms, 15 k-points) to 31 s (30 atoms, 10 k-points) on 16 vCPUs (Intel Xeon), summing to 1.7 min.", "r²SCAN+rVV10 single point with band energies, 3 runs (cell with vacuum): from 16 s (15 atoms, 25 k-points, bands at 12 k-points) to 1.8 min (30 atoms, 15 k-points, bands at 29 k-points) on 16 vCPUs (Intel Xeon), summing to 3.3 min.", "r²SCAN+rVV10 single point with band energies, 2 runs (5 atoms, bands at 1 k-point): 6 s (75 k-points) and 8 s (144 k-points) on 4 vCPUs (Intel Xeon).", "HSE06 single point (5 atoms, 144 k-points): 10 s on 16 vCPUs (AMD EPYC).", "HSE06 single point, 3 runs (cell with vacuum): from 13 s (10 atoms, 9 k-points) to 2.1 min (30 atoms, 6 k-points) on 16 vCPUs (Intel Xeon), summing to 3.4 min.", "Together these used 4.7 vCPU-hours.", "These runs were for 3 cuts of its faces together."]}}